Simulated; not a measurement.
{"formula": "K2CeNpN4", "space_group": "P2/m", "property": "electric field gradients and quadrupole couplings", "method": {"name": "r²SCAN", "program": "dft", "known_error": "In our tests on 74 crystals, none a known magnet or with a U, 83 quadrupole couplings lay typically 10% from the measured ones, but small ones can be far off, and in four salts with nearly degenerate d orbitals Fe's Mössbauer splittings were mostly 1.6 to 3 times too large."}, "notes": ["The gradients are for atoms at rest. Vzz is the tensor's principal value of largest size. A coupling is the size of eQVzz/h, for the isotope's tabulated quadrupole moment Q (Stone, IAEA, INDC(NDS)-0833, 2021). A site's number counts its element's sites in the structure's order.", "Spin–orbit coupling is left out, which can move the gradients at and beside Ce and Np. In our tests it moved some heavy elements' by next to nothing, and Bi's in Bi₂Se₃ by over half.", "The gradients are those of the magnetic state, whose order, uneven filling of the orbitals or slight distortion can give a site a gradient or an asymmetry that the structure's symmetry forbids. Where it makes a site's atoms differ, the largest is given. An NQR line leaves out the hyperfine field of that order, which would split it.", "The remaining notes are on the crystal's structure and ground state.", "A partly filled 5f shell has several states in r²SCAN, and a calculation can end in one that is up to 0.1 eV per atom above the lowest, with another gap and another ranking of the magnetic orders.", "The ground state's moments on neptunium are the spins alone, without the orbital moments that spin–orbit coupling brings. The real moments on neptunium, and their order, may be quite different, or they may vanish.", "r²SCAN puts the filled 5f levels of neptunium too high and the empty ones too low, so the real gap may be much wider than r²SCAN's.", "With spin–orbit coupling a gap in r²SCAN is usually too narrow, so it needn't be nearer the real one than the gap without.", "r²SCAN can choose the wrong magnetic order, or give one to a crystal that really has none."], "values": {"sites": {"K1": {"Vzz_1e21_V_per_m2": -4.0, "asymmetry": 0.12, "isotope": "39K", "quadrupole_coupling_size_MHz": 5.83, "highest_NQR_line_MHz": 2.92}, "K2": {"Vzz_1e21_V_per_m2": -5.41, "asymmetry": 0.27, "isotope": "39K", "quadrupole_coupling_size_MHz": 7.89, "highest_NQR_line_MHz": 4.0}, "Ce": {"Vzz_1e21_V_per_m2": null}, "Np": {"Vzz_1e21_V_per_m2": null}, "N1": {"Vzz_1e21_V_per_m2": 1.31, "asymmetry": 0.7, "Vzz_axis": "at 50° to its shortest bond (to Np)", "isotope": "14N", "quadrupole_coupling_size_MHz": 0.645, "highest_NQR_line_MHz": 0.597}, "N2": {"Vzz_1e21_V_per_m2": -1.4, "asymmetry": 0.72, "Vzz_axis": "towards a neighbouring Ce", "isotope": "14N", "quadrupole_coupling_size_MHz": 0.69, "highest_NQR_line_MHz": 0.642}}}, "structure": {"cell": {"a": 6.075, "b": 3.593, "c": 6.635, "beta": 107.26}, "sites": [["K", "1a", 0, 0, 0], ["K", "1e", 0.5, 0.5, 0], ["Ce", "1f", 0, 0.5, 0.5], ["Np", "1g", 0.5, 0, 0.5], ["N", "2m", 0.2562, 0, 0.6605], ["N", "2n", 0.2907, 0.5, 0.3359]], "relaxed_in": "r²SCAN", "starting_structure": "a calculated one from the Alexandria database"}, "ground_state": {"method": "r²SCAN", "program": "dft", "energy_above_hull_meV_per_atom": 0, "magnetic_order": "antiferromagnetic"}, "notes_on_the_results": {"notes": ["In 10²¹ V/m², Vzz comes out as +35.3 (asymmetry 0.64) at Ce and +70.2 (asymmetry 0.55) at Np. That isn't given as a value, since the f shell may be partly filled, and this calculation can't be relied on for which of its orbitals are filled.", "By Löwdin's projections, N1's p orbital along the axis of Vzz holds 1.35 electrons, and the two across it 1.34 each on average; N2's p orbital along the axis of Vzz holds 1.36 electrons, and the two across it 1.34 each on average. These counts move charge from anions to cations, so they compare only between sites with like neighbours, and to about 0.03 electron. In our tests an imbalance of under 0.2 electron followed the gradient poorly."]}, "run_times": {"this_property": ["r²SCAN single point with electric field gradients (16 atoms, 147 k-points, spin-polarised): 35 s on 16 vCPUs (Intel Xeon).", "r²SCAN single point (16 atoms, 147 k-points, spin-polarised): 46 s on 16 vCPUs (Intel Xeon).", "Together these used 22 vCPU-minutes."]}}